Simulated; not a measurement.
{"formula": "LaMnN2", "space_group": "Pmmn", "property": "effective masses", "method": {"name": "r²SCAN without spin–orbit coupling or phonons, as the bare bands' conductivity masses, averaged over each edge's carriers at 300 K", "program": "The DFT code and BoltzTraP2 26.3.1", "known_error": "We have no test on magnets, whose masses depend strongly on the functional."}, "notes": ["A carrier's mass is the harmonic mean over directions.", "The distance to the next band is the least at one k-point, among the states within 0.1 eV of the edge.", "The masses are averaged over magnetic domains.", "The moments are held in their order, which a real crystal may have lost at 300 K. Another order, even of nearly the same energy, can halve or double a heavy mass.", "The remaining notes are on the crystal's structure and ground state.", "r²SCAN can choose the wrong magnetic order, or give one to a crystal that really has none."], "caution": "Some of these results are doubtful; see the notes after them.", "values": {"electron_mass_mₑ": 0.57, "electron_masses_by_direction_mₑ": {"along a": 0.37, "along b": 0.46, "along c": 2.4}, "electron_density_of_states_mass_mₑ": 0.88, "effective_density_of_conduction_states_at_300_K_per_cm3": 2.1e+19, "distance_to_the_next_conduction_band_of_its_spin_eV": 0.2, "hole_mass_mₑ": 2.4, "hole_masses_by_direction_mₑ": {"along c": 1.1, "along a": 4.6, "along b": 6.9}, "hole_density_of_states_mass_mₑ": 4.9, "effective_density_of_valence_states_at_300_K_per_cm3": 2.7e+20, "distance_to_the_next_valence_band_of_its_spin_eV": 0.0}, "structure": {"origin_choice": 2, "cell": {"a": 3.547, "b": 3.896, "c": 7.774}, "sites": [["La", "2a", 0.25, 0.25, 0.1693], ["Mn", "2a", 0.25, 0.25, 0.5868], ["N", "2a", 0.25, 0.25, 0.8485], ["N", "2b", 0.25, 0.75, 0.5649]], "relaxed_in": "r²SCAN", "starting_structure": "a calculated one, made by putting other elements into a structure from the Materials Project or the Crystallography Open Database and relaxing it with the learned potential PET-OMat"}, "ground_state": {"method": "r²SCAN", "program": "dft", "energy_above_hull_meV_per_atom": 0, "magnetic_order": "antiferromagnetic"}, "notes_on_the_results": {"notes": ["The gap of these bands, 0.47 eV, is well under HSE06's, 1.15, but HSE06 can overstate the gaps of such compounds, so either may be the nearer.", "The real crystal may be a metal, without these band edges.", "The magnetic cell is twice as large as the crystal's primitive cell. That folds the bands, so the next band can be the same one, brought from another wavevector.", "The remaining notes are on the crystal's structure and ground state.", "Without a U, the gap in r²SCAN of a compound with moments on an open d shell can be several times too narrow."]}, "run_times": {"this_property": ["r²SCAN single point with band energies, 6 runs (16 atoms, 192 k-points, spin-polarised): from 15 s (bands at 1 k-point) to 35 s (bands at 320 k-points) on 16 vCPUs (AMD EPYC), summing to 2.5 min.", "BoltzTraP2, band interpolation and Boltzmann transport (16 atoms, 12 bands, 602 irreducible k-points): 6 s on 4 vCPUs (Intel Xeon).", "Together these used 41 vCPU-minutes."]}}